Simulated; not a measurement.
{"title": "Co-reactant's ligand exchange, on amorphous InGaZnO₄ with 6.9 OH per nm²: first AlMe₂Cl monomer binds at O–H and loses Me as CH₄; and in this step H₂O replaces the grafted group's Me with OH, releasing CH₄", "sort": "co-reactant's ligand exchange", "process": "Steps of this sort occur in a co-reactant's half-cycle of atomic layer deposition. These molecules and this surface are one of many combinations that were calculated for comparison, and need not be a working process.", "equation": "O–AlMeCl* + H₂O → O–AlCl(OH)* + CH₄", "notation": "A star marks what is bound to the surface. The atoms before a grafted atom count the surface's hydrogens that its ligands have taken, and it may be bonded to more. Me is methyl.", "surface": "amorphous InGaZnO₄ with 6.9 OH per nm², carrying the product of O–H* + AlMe₂Cl → O–AlMeCl* + CH₄. Its Al atom is bonded to one O and one OH of the face's own", "molecules": ["AlMe₂Cl, chlorodimethylaluminium (DMAC)", "H₂O, water", "CH₄, methane"], "series": [{"series": "on several surfaces: first AlMe₂Cl monomer binds at X–H and loses Me as CH₄; and in this step H₂O replaces the grafted group's Me with OH, releasing CH₄", "what_changes": "the surface", "here": "amorphous InGaZnO₄ with 6.9 OH per nm²"}, {"series": "on amorphous InGaZnO₄ with 6.9 OH per nm²: first a precursor of Al binds at O–H and loses Me as CH₄; and in this step H₂O replaces the grafted group's Me with OH, releasing CH₄", "what_changes": "the rest of the precursor", "here": "AlMe₂Cl monomer"}], "method": {"slab": "The slab was cut from a glass that the learned potential PET-MAD-S 1.6 quenched from the melt, and that r²SCAN+rVV10 relaxed to zero stress. Its lower part is held, and carries three split water molecules. That potential placed the water, and annealed the slab, and r²SCAN+rVV10 then chose among several forms. This is one patch of 1.2 nm² of one glass, whose sites differ from each other and from other patches'. For this record DFT relaxed all but the 49 held atoms of the slab's 110 (AlGa₁₂In₁₂Zn₁₂CH₁₆O₅₅Cl), in a periodic cell of 10.83 by 10.76 Å at 88° (1.16 nm²) that is 27.5 Å high.", "dft": "Plane-wave PAW DFT in our DFT code, with a cutoff of 540 eV (around which the plane waves fade out), the Γ point alone, Gaussian smearing of 0.01 eV and a dipole correction. Each gas is one molecule in a box, at the same cutoff. Structures were converged on r²SCAN+rVV10's own forces, to 0.03 eV/Å unless a doubt says otherwise, by our optimiser, in which a learned potential only chooses the next point. Each energy is then a single point with a search for lower electronic states, magnetic ones included. The values in HSE06-D3(BJ), rev-vdW-DF2, RPBE and ωB97M-V are such single points on r²SCAN+rVV10's structures, and not those methods' own minima or saddles. RPBE has no dispersion term, so can put a state that dispersion binds, as it does a large adsorbed molecule, far too high.", "search": "Paths were searched with the potential PET-MAD (PET-MAD-S 1.6, learned from r²SCAN without spin), with D3(BJ) added. From 2 choices of reacting atoms it relaxed 208 poses with the bonds half made, tried to climb from 32 of them to saddles, and drove the bonds from 20 other starts, and found 36 paths, repeats included. The choices were of these sorts: at the grafted Al, with the molecule's hydrogen going straight to the Me; at the grafted Al, with the molecule's proton passed on by an OH bonded to one Al and one In. A second learned potential made 166 further searches for saddles and relaxed 200 poses of the adsorbed gas. 6 of the lowest paths were then tried in DFT. The record gives one that runs downhill from the gas if there is one, and otherwise the lowest, preferring those without side reactions. Each saddle has a negative curvature in DFT, and was followed down on both sides. A lower path, or another reaction altogether, may exist. Any barrier between the gas and the path's start wasn't searched for in DFT.", "zero_point_terms": "They are harmonic, from the vibrations of 13 atoms at and around the reacting bonds, with all the others held. Each is for r²SCAN+rVV10's own states, and needn't suit a method whose value is between others.", "warnings": "The optimiser's points go through the program's interface for dynamics, which can warn of a trajectory's energy whenever the search jumps to an unrelated structure. A real change of electronic state at a given structure shows against its single point, and is then listed as a doubt."}, "known_errors": ["This sort of step missed our check against measurements. Against 4 measured apparent activation energies, of silanes with silica's OH and of water with Al–CH₃, with zero-point terms added, r²SCAN+rVV10 was off by 0.27 eV on average (31% of their mean size), and too low in 2. On the same structures the error was 0.26 eV (30%) in HSE06-D3(BJ), 0.28 eV (33%) in rev-vdW-DF2, 0.48 eV (56%) in RPBE. Of 5 differences over 0.3 eV between those cases, r²SCAN+rVV10 had the right sign in 3, and was off by 0.45 eV (55%) on average. One reference was measured in supercritical CO₂, and one is our slope through two measured rates. No barrier of a metal precursor, or on a nitride, was checked. As a rough test of energies, one molecule's ligand exchanges in r²SCAN+rVV10 released this share of a whole cycle's measured heat, which includes the film's condensation: 72% for Al₂O₃.", "In 97 random steps of this kind, searched with one potential, a second search with twice the tries found a path more than 0.1 eV lower, or one with no barrier, in 16, where barriers averaged 0.9 eV. Three slower ones hadn't ended, and neither search can find a mechanism that wasn't among its routes.", "On our structures, mostly of non-metals, VASP's single points repeated 133 of r²SCAN+rVV10's barriers to 0.008 eV on average (1% of their mean size), and 159 reaction energies to 0.012 eV (1%). A finer k-mesh moved such values by under 0.01 eV on average (under 1%), and by 0.17 eV at most.", "Energies are electronic ones, extrapolated to no smearing, with no zero-point, thermal or entropy terms and no spin–orbit coupling. They hold for this slab and coverage, and the slab's size wasn't varied for this case."], "doubts": ["Some of these results are doubtful; see the notes after them."], "reacting_bonds": {"site_and_mechanism": "at the grafted Al, with the molecule's proton passed on by an OH bonded to one Al and one In", "bonds_to_form": ["Al105–O111", "H112–O100", "H95–C106"], "bonds_to_break": ["O111–H112", "O100–H95", "Al105–C106"]}, "outcome": "Three saddles were found on the path.", "values": [{"quantity": "barrier", "definition": "The energy of saddle 1 less that of the adsorbed complex. It's the path's largest rise from a minimum to a later saddle. The path itself starts 0.91 eV above the latter, and no barrier between those two was calculated. In rev-vdW-DF2, RPBE and ωB97M-V, another of the path's saddles or minima gives a larger value, which is the one given.", "eV": {"r²SCAN+rVV10": 1.27, "HSE06-D3(BJ)": 1.29, "rev-vdW-DF2": 1.25, "RPBE": 1.2, "ωB97M-V": 1.43}, "agreement": "The slab's 4 methods with dispersion span 0.18 eV, or 14% of r²SCAN+rVV10's value.", "zero_point_term_to_add_eV": {"r²SCAN+rVV10": -0.05}}, {"quantity": "saddle's energy from the gas", "definition": "The energy of saddle 1 less that of the reactants apart. It's negative where the saddle lies below the gas's level. In rev-vdW-DF2, RPBE and ωB97M-V, another of the path's saddles or minima gives a larger value, which is the one given.", "eV": {"r²SCAN+rVV10": 0.32, "HSE06-D3(BJ)": 0.48, "rev-vdW-DF2": 0.46, "RPBE": 0.93, "ωB97M-V": 0.52}, "agreement": "The slab's 4 methods with dispersion agree on the sign, and span 0.20 eV, or 62% of r²SCAN+rVV10's value. RPBE, without dispersion, has the same sign as r²SCAN+rVV10.", "zero_point_term_to_add_eV": {"r²SCAN+rVV10": 0.06}}, {"quantity": "reverse barrier", "definition": "The energy of saddle 1 less that of the path's end. It's the largest such rise on the way back from the path's end. In rev-vdW-DF2, RPBE and ωB97M-V, another of the path's saddles or minima gives a larger value, which is the one given.", "eV": {"r²SCAN+rVV10": 2.08, "HSE06-D3(BJ)": 2.11, "rev-vdW-DF2": 1.99, "RPBE": 2.06, "ωB97M-V": 2.26}, "agreement": "The slab's 4 methods with dispersion span 0.27 eV, or 13% of r²SCAN+rVV10's value.", "zero_point_term_to_add_eV": {"r²SCAN+rVV10": -0.02}}, {"quantity": "adsorption energy", "definition": "The energy of the adsorbed complex less that of the reactants apart. It's negative where the gas binds, before it reacts. Only places near the reacting sites were searched.", "eV": {"r²SCAN+rVV10": -0.95, "HSE06-D3(BJ)": -0.81, "rev-vdW-DF2": -0.78, "RPBE": -0.27, "ωB97M-V": -0.91}, "agreement": "The slab's 4 methods with dispersion agree on the sign, and span 0.17 eV, or 18% of r²SCAN+rVV10's value. RPBE, without dispersion, has the same sign as r²SCAN+rVV10.", "zero_point_term_to_add_eV": {"r²SCAN+rVV10": 0.11}}, {"quantity": "reaction energy", "definition": "The energy of the products apart less that of the reactants apart. It's negative where the step releases energy. The surface after was relaxed from this path's end, and may not be in its lowest form.", "eV": {"r²SCAN+rVV10": -1.49, "HSE06-D3(BJ)": -1.36, "rev-vdW-DF2": -1.31, "RPBE": -1.27, "ωB97M-V": -1.45}, "agreement": "The slab's 4 methods with dispersion agree on the sign, and span 0.18 eV, or 12% of r²SCAN+rVV10's value. RPBE, without dispersion, has the same sign as r²SCAN+rVV10.", "zero_point_term_to_add_eV": {"r²SCAN+rVV10": 0.05}}, {"quantity": "reaction energy before anything leaves", "definition": "The energy of the path's end less that of the reactants apart.", "eV": {"r²SCAN+rVV10": -1.76, "HSE06-D3(BJ)": -1.64, "rev-vdW-DF2": -1.53, "RPBE": -1.13, "ωB97M-V": -1.73}, "agreement": "The slab's 4 methods with dispersion agree on the sign, and span 0.23 eV, or 13% of r²SCAN+rVV10's value. RPBE, without dispersion, has the same sign as r²SCAN+rVV10.", "zero_point_term_to_add_eV": {"r²SCAN+rVV10": 0.08}}, {"quantity": "desorption energy of what leaves", "definition": "The energy of the products apart less that of the path's end. It includes the surface's relaxation afterwards, and no barrier to it was searched for.", "eV": {"r²SCAN+rVV10": 0.27, "HSE06-D3(BJ)": 0.28, "rev-vdW-DF2": 0.21, "RPBE": -0.14, "ωB97M-V": 0.28}, "agreement": "The slab's 4 methods with dispersion agree on the sign, and span 0.07 eV, or 26% of r²SCAN+rVV10's value. RPBE, without dispersion, has the opposite sign to r²SCAN+rVV10.", "zero_point_term_to_add_eV": {"r²SCAN+rVV10": -0.03}}], "rate_constants": {"about": "log₁₀ of rates in s⁻¹ over one saddle at one site, by harmonic transition-state theory. Each takes its method's energies, and r²SCAN+rVV10's quantum vibrations of the atoms that the zero-point terms cover, with those under 50 cm⁻¹ raised to that. The spread is that of the methods with dispersion. It isn't the whole error, since tunnelling, other paths, anharmonic motion and the other atoms' entropy are left out. None is given where a barrier is too low for the theory, or from a molecule that the method binds by under 3kT. They haven't been checked against measurements, and aren't rates of growth or etching.", "tables": [{"of": "From the gas over saddle 1. It's for a free site and an ideal gas at 1 Torr, and holds while adsorbed molecules mostly desorb again. None is given where they would mostly fill the site. In rev-vdW-DF2, RPBE and ωB97M-V another saddle or minimum gives a larger rise, so there the step is probably slower.", "rates": [{"celsius": 100, "log10_per_second": {"r²SCAN+rVV10": null, "HSE06-D3(BJ)": -5.0, "rev-vdW-DF2": -3.4, "RPBE": -9.6, "ωB97M-V": null}}, {"celsius": 200, "log10_per_second": {"r²SCAN+rVV10": -1.8, "HSE06-D3(BJ)": -3.5, "rev-vdW-DF2": -2.3, "RPBE": -7.1, "ωB97M-V": -2.2}, "spread_in_decades": 1.7}, {"celsius": 300, "log10_per_second": {"r²SCAN+rVV10": -1.1, "HSE06-D3(BJ)": -2.5, "rev-vdW-DF2": -1.5, "RPBE": -5.5, "ωB97M-V": -1.4}, "spread_in_decades": 1.4}, {"celsius": 400, "log10_per_second": {"r²SCAN+rVV10": -0.6, "HSE06-D3(BJ)": -1.8, "rev-vdW-DF2": -0.9, "RPBE": -4.3, "ωB97M-V": -0.8}, "spread_in_decades": 1.2}]}, {"of": "From the adsorbed complex over saddle 1. The molecule can desorb instead, so this doesn't rank gases by how readily they react. In rev-vdW-DF2, RPBE and ωB97M-V another saddle or minimum gives a larger rise, so there the step is probably slower.", "rates": [{"celsius": 100, "log10_per_second": {"r²SCAN+rVV10": -3.8, "HSE06-D3(BJ)": -4.1, "rev-vdW-DF2": -2.2, "RPBE": -1.5, "ωB97M-V": -3.8}, "spread_in_decades": 1.9}, {"celsius": 200, "log10_per_second": {"r²SCAN+rVV10": -0.3, "HSE06-D3(BJ)": -0.5, "rev-vdW-DF2": 1.0, "RPBE": 1.6, "ωB97M-V": -0.3}, "spread_in_decades": 1.5}, {"celsius": 300, "log10_per_second": {"r²SCAN+rVV10": 2.0, "HSE06-D3(BJ)": 1.8, "rev-vdW-DF2": 3.0, "RPBE": 3.5, "ωB97M-V": 2.0}, "spread_in_decades": 1.2}, {"celsius": 400, "log10_per_second": {"r²SCAN+rVV10": 3.6, "HSE06-D3(BJ)": 3.4, "rev-vdW-DF2": 4.5, "RPBE": null, "ωB97M-V": 3.6}, "spread_in_decades": 1.1}]}, {"of": "Backwards from the path's end over saddle 1. The molecule can desorb instead, so this doesn't rank gases by how readily they react. In rev-vdW-DF2, RPBE and ωB97M-V another saddle or minimum gives a larger rise, so there the step is probably slower.", "rates": [{"celsius": 100, "log10_per_second": {"r²SCAN+rVV10": -16.7, "HSE06-D3(BJ)": -17.2, "rev-vdW-DF2": -14.2, "RPBE": null, "ωB97M-V": -16.9}, "spread_in_decades": 3.0}, {"celsius": 200, "log10_per_second": {"r²SCAN+rVV10": -10.9, "HSE06-D3(BJ)": -11.3, "rev-vdW-DF2": -8.9, "RPBE": null, "ωB97M-V": -11.1}, "spread_in_decades": 2.4}, {"celsius": 300, "log10_per_second": {"r²SCAN+rVV10": -7.2, "HSE06-D3(BJ)": -7.5, "rev-vdW-DF2": -5.5, "RPBE": null, "ωB97M-V": -7.3}, "spread_in_decades": 2.0}, {"celsius": 400, "log10_per_second": {"r²SCAN+rVV10": -4.5, "HSE06-D3(BJ)": -4.8, "rev-vdW-DF2": -3.1, "RPBE": null, "ωB97M-V": -4.6}, "spread_in_decades": 1.7}]}]}, "notes": ["Where two minima follow each other on the path, the saddle between them wasn't located. They can differ in conformation or in bonding.", "A separate search over sites and conformers found no product of this equation alone that lies more than 0.05 eV below this path's."], "states": {"about": "All of these are r²SCAN+rVV10's, unless a key names another method. An atom's number is its place in the cell, and a bonded neighbour is any atom within about 1.3 times the sum of the covalent radii, which at a saddle can be a mere contact. Energies count from the surface before the step, with any arriving gas far away. An imaginary wavenumber is from DFT's curvature along a direction that the optimiser's model gave, so its size is a lower limit. Stiff vibrations are the harmonic ones above 1300 cm⁻¹, of the atoms around the reacting bonds alone. A slab's gap and edges are those of the whole thin slab at its k-points, surface states and underside included, so they aren't the material's own. Where a molecule has no bound empty level, its LUMO is a state of its box. The dipole is the whole cell's, and is positive where its positive end is on top.", "in_order": [{"state": "the surface before the step", "is": "a minimum", "lengths_Å": {"H95–C106": 3.88, "O100–H95": 1.0, "Al105–C106": 1.94}, "stiff_vibrations_per_cm": [1447, 1449, 3017, 3090, 3093, 3123], "bonded_neighbours_Å": {"H95": "O100 1.00", "O100": "H95 1.00, Al105 1.80, In63 2.18", "Al105": "O94 1.74, O100 1.80, C106 1.94, Cl110 2.30", "C106": "H109 1.09, H107 1.09, H108 1.09, Al105 1.94"}, "bader_charges_e": {"H95": 0.62, "O100": -1.43, "Al105": 2.49, "C106": -0.73}, "gap_eV": {"r²SCAN+rVV10": 2.09, "HSE06-D3(BJ)": 3.04}, "band_edges_from_the_vacuum_eV": {"r²SCAN+rVV10": {"highest_filled": -6.82, "lowest_empty": -4.73}, "HSE06-D3(BJ)": {"highest_filled": -7.5, "lowest_empty": -4.46}}, "dipole_e_Å": -0.87}, {"state": "the arriving gas", "is": "a molecule of H₂O", "lengths_Å": {"O111–H112": 0.96}, "stiff_vibrations_per_cm": [1642, 3811, 3913], "bonded_neighbours_Å": {"O111": "H112 0.96, H113 0.96", "H112": "O111 0.96"}, "bader_charges_e": {"O111": -1.13, "H112": 0.57}, "homo_lumo_gap_eV": {"r²SCAN+rVV10": 7.22, "HSE06-D3(BJ)": 7.97}}, {"state": "the adsorbed complex", "is": "a minimum off the path, the lowest that was found with the gas whole, which may lie at another site", "energy_eV": -0.95, "lengths_Å": {"O111–H112": 0.97, "O111–Ga70": 2.19, "H113–O66": 1.61}, "bonded_neighbours_Å": {"O66": "H101 0.96, Ga81 1.81", "Ga70": "O74 1.86, O79 1.86, O77 1.88, O56 1.95, O111 2.19", "O111": "H112 0.97, H113 1.00, Ga70 2.19", "H112": "O111 0.97", "H113": "O111 1.00"}, "bader_charges_e": {"O66": -1.25, "Ga70": 1.98, "O111": -1.23, "H112": 0.6, "H113": 0.66, "sum over the atoms from the gas": 0.02}, "gap_eV": {"r²SCAN+rVV10": 2.22, "HSE06-D3(BJ)": 3.25}, "dipole_e_Å": -0.6, "other_bonds_since_the_reactants": "Ga70–O111 formed"}, {"state": "the path's start", "is": "a minimum", "energy_eV": -0.04, "lengths_Å": {"Al105–O111": 2.03, "H112–O100": 2.28, "H95–C106": 2.74, "O111–H112": 0.97, "O100–H95": 0.96, "Al105–C106": 1.96}, "other_bonds_since_the_reactants": "In63–Cl110 parted"}, {"state": "saddle 1", "is": "a saddle", "energy_eV": 0.32, "lengths_Å": {"Al105–O111": 1.91, "H112–O100": 1.5, "H95–C106": 2.96, "O111–H112": 1.02, "O100–H95": 0.96, "Al105–C106": 1.94}, "angles_deg": {"H112–O111–Al105": 98, "C106–Al105–O111": 115, "O111–H112–O100": 137, "H95–O100–H112": 125, "O100–H95–C106": 86, "Al105–C106–H95": 77}, "imaginary_wavenumber_per_cm": 99, "bonded_neighbours_Å": {"H95": "O100 0.96", "O100": "H95 0.96, In63 2.07", "Al105": "O94 1.75, O111 1.91, C106 1.94, Cl110 2.23", "C106": "H108 1.09, H107 1.09, H109 1.09, Al105 1.94", "O111": "H113 0.98, H112 1.02, Al105 1.91", "H112": "O111 1.02"}, "bader_charges_e": {"H95": 0.58, "O100": -1.25, "Al105": 2.5, "C106": -0.71, "O111": -1.39, "H112": 0.66}, "gap_eV": {"r²SCAN+rVV10": 2.03, "HSE06-D3(BJ)": 2.97}, "dipole_e_Å": -0.8, "other_bonds_since_the_reactants": "In63–Cl110 and O100–Al105 parted"}, {"state": "intermediate 1", "is": "a minimum", "energy_eV": -0.34, "lengths_Å": {"Al105–O111": 1.86, "H112–O100": 1.02, "H95–C106": 4.14, "O111–H112": 1.53, "O100–H95": 0.96, "Al105–C106": 1.96}, "other_bonds_since_the_reactants": "Ga58–O67 formed, and In63–Cl110 and O100–Al105 parted"}, {"state": "intermediate 2", "is": "a minimum", "energy_eV": -0.36, "lengths_Å": {"Al105–O111": 1.85, "H112–O100": 1.03, "H95–C106": 2.41, "O111–H112": 1.51, "O100–H95": 0.97, "Al105–C106": 1.97}, "other_bonds_since_the_reactants": "Ga58–O67 formed, and In63–Cl110 and O100–Al105 parted"}, {"state": "saddle 2", "is": "a saddle", "energy_eV": 0.28, "lengths_Å": {"Al105–O111": 1.78, "H112–O100": 0.97, "H95–C106": 1.3, "O111–H112": 2.0, "O100–H95": 1.36, "Al105–C106": 2.13}, "angles_deg": {"H112–O111–Al105": 98, "C106–Al105–O111": 116, "O111–H112–O100": 129, "H95–O100–H112": 98, "O100–H95–C106": 161, "Al105–C106–H95": 71}, "imaginary_wavenumber_per_cm": 846, "bonded_neighbours_Å": {"H95": "C106 1.30", "O100": "H112 0.97, In63 2.09", "Al105": "O94 1.72, O111 1.78, Cl110 2.12, C106 2.13", "C106": "H109 1.09, H108 1.09, H107 1.10, H95 1.30, Al105 2.13", "O111": "H113 0.96, Al105 1.78, Zn75 2.30", "H112": "O100 0.97"}, "bader_charges_e": {"H95": 0.4, "O100": -1.21, "Al105": 2.52, "C106": -0.61, "O111": -1.42, "H112": 0.59}, "gap_eV": {"r²SCAN+rVV10": 2.22, "HSE06-D3(BJ)": 3.36}, "dipole_e_Å": -0.68, "other_bonds_since_the_reactants": "Ga58–O67 and Zn75–O111 formed, and In63–Cl110 and O100–Al105 parted"}, {"state": "intermediate 3", "is": "a minimum", "energy_eV": 0.04, "lengths_Å": {"Al105–O111": 1.71, "H112–O100": 0.97, "H95–C106": 1.11, "O111–H112": 2.01, "O100–H95": 2.1, "Al105–C106": 2.55}, "other_bonds_since_the_reactants": "Ga58–O67 formed, and In63–Cl110 and O100–Al105 parted"}, {"state": "saddle 3", "is": "a saddle", "energy_eV": 0.05, "lengths_Å": {"Al105–O111": 1.71, "H112–O100": 0.96, "H95–C106": 1.11, "O111–H112": 2.04, "O100–H95": 2.11, "Al105–C106": 2.74}, "angles_deg": {"H112–O111–Al105": 101, "C106–Al105–O111": 119, "O111–H112–O100": 137, "H95–O100–H112": 102, "O100–H95–C106": 156, "Al105–C106–H95": 53}, "imaginary_wavenumber_per_cm": 55, "bonded_neighbours_Å": {"H95": "C106 1.11", "O100": "H112 0.96, In63 2.02", "Al105": "O94 1.69, O111 1.71, Cl110 2.10", "C106": "H109 1.09, H107 1.09, H108 1.09, H95 1.11", "O111": "H113 0.96, Al105 1.71", "H112": "O100 0.96"}, "bader_charges_e": {"H95": 0.0, "O100": -1.25, "Al105": 2.52, "C106": -0.08, "O111": -1.43, "H112": 0.58}, "gap_eV": {"r²SCAN+rVV10": 2.21, "HSE06-D3(BJ)": 3.34}, "dipole_e_Å": -0.59, "other_bonds_since_the_reactants": "Ga58–O67 formed, and In63–Cl110 and O100–Al105 parted"}, {"state": "the path's end", "is": "a minimum", "energy_eV": -1.76, "lengths_Å": {"Al105–O111": 1.79, "H112–O100": 0.96, "H95–C106": 1.09, "O111–H112": 3.47, "O100–H95": 3.13, "Al105–C106": 4.16}, "bonded_neighbours_Å": {"H95": "C106 1.09", "O100": "H112 0.96, Al105 1.82, In63 2.19", "Al105": "O94 1.72, O111 1.79, O100 1.82, Cl110 2.12", "C106": "H109 1.09, H108 1.09, H95 1.09, H107 1.09", "O111": "H113 0.96, Al105 1.79, Zn73 2.18", "H112": "O100 0.96"}, "bader_charges_e": {"H95": -0.02, "O100": -1.39, "Al105": 2.55, "C106": -0.03, "O111": -1.41, "H112": 0.59}, "gap_eV": {"r²SCAN+rVV10": 2.26, "HSE06-D3(BJ)": 3.39}, "dipole_e_Å": -0.61, "other_bonds_since_the_reactants": "Ga58–O67 and Zn73–O111 formed, and In63–Cl110 and O67–Zn73 parted"}, {"state": "the surface after the step", "is": "a minimum", "lengths_Å": {"Al105–O111": 1.79, "H112–O100": 0.96, "O111–H112": 3.47}, "stiff_vibrations_per_cm": [3794, 3856], "bonded_neighbours_Å": {"O100": "H112 0.96, Al105 1.82, In63 2.19", "Al105": "O94 1.72, O111 1.79, O100 1.82, Cl110 2.12", "O111": "H113 0.96, Al105 1.79, Zn73 2.19", "H112": "O100 0.96"}, "bader_charges_e": {"O100": -1.39, "Al105": 2.55, "O111": -1.41, "H112": 0.59}, "gap_eV": {"r²SCAN+rVV10": 2.25, "HSE06-D3(BJ)": 3.38}, "band_edges_from_the_vacuum_eV": {"r²SCAN+rVV10": {"highest_filled": -6.69, "lowest_empty": -4.43}, "HSE06-D3(BJ)": {"highest_filled": -7.5, "lowest_empty": -4.11}}, "dipole_e_Å": -0.64, "other_bonds_since_the_reactants": "Ga58–O67 and Zn73–O111 formed, and In63–Cl110 and O67–Zn73 parted"}, {"state": "the leaving gas", "is": "a molecule of CH₄", "lengths_Å": {"H95–C106": 1.09}, "bonded_neighbours_Å": {"H95": "C106 1.09", "C106": "H95 1.09, H109 1.09, H108 1.09, H107 1.09"}, "bader_charges_e": {"H95": -0.01, "C106": 0.02}, "homo_lumo_gap_eV": {"r²SCAN+rVV10": 9.74, "HSE06-D3(BJ)": 10.18}}]}, "structures": {"about": "Positions in Å of the reacting groups and the atoms that hold them, with the vacuum along +z. The slab is periodic in its plane, so two bonded atoms may be printed a cell apart. The minima and saddles are r²SCAN+rVV10's.", "the path's start": "In63 12.51 13.55 16.10; Zn73 10.41 8.61 16.67; Zn75 12.58 10.15 14.93; O94 10.76 10.37 17.28; H95 11.81 13.09 18.60; O100 12.27 12.57 17.94; Al105 12.16 10.70 18.33; C106 11.98 10.93 20.27; H107 11.48 10.07 20.72; H108 11.42 11.82 20.57; H109 12.96 10.99 20.76; Cl110 12.78 8.41 18.41; O111 13.97 10.88 17.44; H112 14.34 11.77 17.40; H113 14.72 10.27 17.22", "saddle 1": "In63 12.64 13.64 16.14; Zn73 10.20 8.58 16.54; Zn75 12.58 10.18 15.00; O94 10.62 10.26 17.36; H95 12.48 13.28 18.75; O100 12.53 12.71 17.98; Al105 11.96 10.18 18.48; C106 11.79 10.85 20.30; H107 11.37 10.08 20.95; H108 11.14 11.72 20.36; H109 12.76 11.13 20.72; Cl110 12.56 8.03 18.55; O111 13.59 10.64 17.60; H112 13.57 11.64 17.79; H113 14.47 10.23 17.47", "saddle 2": "In63 12.82 13.61 16.22; Zn73 10.02 8.47 16.15; Zn75 12.63 10.19 15.22; O94 9.42 9.96 17.32; H95 11.49 12.25 18.50; O100 12.72 12.64 18.07; Al105 10.71 10.29 18.41; C106 10.29 12.29 19.01; H107 9.47 11.65 19.36; H108 9.84 12.99 18.31; H109 10.62 12.81 19.91; Cl110 10.85 9.19 20.22; O111 12.19 10.05 17.47; H112 13.10 11.76 17.95; H113 12.70 9.26 17.70", "saddle 3": "In63 12.75 13.49 16.24; Zn73 10.12 8.40 16.08; Zn75 12.63 10.21 14.94; O94 9.56 9.89 17.28; H95 10.46 12.22 18.86; O100 12.35 12.46 17.93; Al105 10.39 9.98 18.76; C106 9.43 12.52 19.15; H107 8.65 11.81 18.87; H108 9.27 13.44 18.59; H109 9.39 12.70 20.22; Cl110 9.48 9.45 20.57; O111 12.08 9.73 18.64; H112 12.70 11.56 17.97; H113 12.57 9.47 19.42", "the path's end": "In63 12.54 13.53 16.16; Zn73 10.61 8.67 16.67; Zn75 12.58 10.18 14.87; O94 9.94 10.36 17.43; H95 9.35 13.55 18.00; O100 12.19 12.26 17.91; Al105 11.30 10.75 18.41; C106 8.30 13.64 18.29; H107 7.70 12.97 17.67; H108 7.95 14.66 18.16; H109 8.20 13.34 19.33; Cl110 11.11 11.02 20.51; O111 12.24 9.30 17.98; H112 12.53 12.68 18.70; H113 12.58 8.71 18.66"}, "notes_on_the_results": {"doubts": ["The path's start lies 0.91 eV above the adsorbed complex. No path up to it was converged, so a higher saddle may lie there. Or a much easier way may start from that complex.", "By intermediate 1, Ga58–O67 formed too. The equation doesn't show that, and the energies include it.", "In the adsorbed complex, from which the barrier counts, the gas is bonded to Ga70 and not to the reacting site. It binds there by 0.95 eV in r²SCAN+rVV10, so much of that value may be its release, and not the reaction's own barrier."]}, "run_times": ["search for the lowest product with the learned potential PET-MAD and D3(BJ), 2 runs (113 to 115 atoms): 481 to 590 s each on 16 vCPUs (AMD EPYC).", "first guesses at the step's saddles with the learned potential PET-MAD and D3(BJ), 2 runs (113 to 115 atoms): 347 to 589 s each on 16 vCPUs (AMD EPYC, Intel Xeon).", "relaxations with a learned potential, and not DFT, 3 runs (108 to 113 atoms): 38 to 51 s each on one shared H100.", "checks of the proposed structures with the learned potential PET-MAD and D3(BJ), 3 runs (113 to 115 atoms): 39 to 359 s each on 8 vCPUs (AMD EPYC).", "r²SCAN+rVV10 relaxation in our DFT code, with the learned potential PET-MAD choosing the steps, 14 runs (105 to 113 atoms): 44 to 157 s each on 16 vCPUs (AMD EPYC, Intel Xeon).", "r²SCAN+rVV10 single point in our DFT code, with a search for lower electronic states, 22 runs (105 to 113 atoms): 51 to 381 s each on 16 vCPUs (AMD EPYC, Intel Xeon, Intel Xeon 6975P-C).", "r²SCAN+rVV10 relaxation of a molecule in our DFT code, with the learned potential PET-MAD choosing the steps, 4 runs (3 to 10 atoms): 12 to 36 s each on 8 vCPUs (AMD EPYC).", "r²SCAN+rVV10 single point of a molecule in our DFT code, with a search for lower electronic states, 4 runs (3 to 10 atoms): 15 to 29 s each on 8 vCPUs (AMD EPYC).", "search for the step's paths with the learned potential PET-MAD and D3(BJ) (113 atoms): 4,145 s on 16 vCPUs (AMD EPYC).", "searches for saddles and their ends with a learned potential, and not DFT, 3 runs (113 atoms): 47 to 480 s each on one shared H100.", "turning groups about their bonds, with no energies: 3 s on 4 vCPUs (AMD EPYC).", "r²SCAN+rVV10 search for saddles and their ends in our DFT code, with the learned potential PET-MAD choosing the steps (113 atoms): 1,993 s on 16 vCPUs (AMD EPYC).", "rev-vdW-DF2 single point of a molecule in our DFT code, with a search for lower electronic states, 2 runs (3 to 5 atoms): 11 to 14 s each on 8 vCPUs (AMD EPYC).", "RPBE single point of a molecule in our DFT code, with a search for lower electronic states, 2 runs (3 to 5 atoms): 6 to 18 s each on 8 vCPUs (AMD EPYC, Intel Xeon).", "HSE06-D3(BJ) single point of a molecule in our DFT code, with a search for lower electronic states, 2 runs (3 to 5 atoms): 12 to 15 s each on 8 vCPUs (AMD EPYC).", "ωB97M-V single point of a molecule in our DFT code, with a search for lower electronic states, 2 runs (3 to 5 atoms): 34 to 50 s each on 8 vCPUs (AMD EPYC).", "rev-vdW-DF2 single point in our DFT code, with a search for lower electronic states (110 atoms): 45 s on 16 vCPUs (AMD EPYC).", "RPBE single point in our DFT code, with a search for lower electronic states (110 atoms): 61 s on 16 vCPUs (Intel Xeon).", "HSE06-D3(BJ) single point in our DFT code, with a search for lower electronic states (110 atoms): 16 s on one H100.", "ωB97M-V single point in our DFT code, with a search for lower electronic states (110 atoms): 26 s on one H100.", "rev-vdW-DF2 single points on 6 structures in our DFT code, with a search for lower electronic states (113 atoms): 299 s on 16 vCPUs (Intel Xeon).", "RPBE single points on 6 structures in our DFT code, with a search for lower electronic states (113 atoms): 196 s on 16 vCPUs (AMD EPYC).", "HSE06-D3(BJ) single points on 6 structures in our DFT code, with a search for lower electronic states (113 atoms): 110 s on one H100.", "ωB97M-V single points on 6 structures in our DFT code, with a search for lower electronic states (113 atoms): 176 s on one H100.", "r²SCAN+rVV10 force constants by finite differences in our DFT code, 7 runs (108 to 113 atoms): 469 to 1,680 s each on 16 vCPUs (AMD EPYC, Intel Xeon).", "r²SCAN+rVV10 force constants by finite differences in our DFT code, 2 runs (3 to 5 atoms): 35 to 66 s each on 8 vCPUs (AMD EPYC)."]}